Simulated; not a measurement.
{"property": "hyperfine couplings of a paramagnetic defect, as ESR and ENDOR would see them", "host": "cubic BN", "formula": "BN", "defect": "Mg on a site of B next to a vacancy of N", "symbol": "Mg_B–v_N", "charge": -1, "spin_S": "1/2", "method": "Every coupling is calculated by DFT, and not measured, in the plane-wave PAW program VASP 6.6.1 (a patched build), with the tensors as in Szász, Hornos, Marsman and Gali (Phys. Rev. B 88, 075202). Each is under its method's name: the screened hybrid HSE06; DD-PBE0, an unscreened hybrid with a share of 1/ε∞ = 0.224 of exact exchange (with ε∞ from r²SCAN in our DFT code); the meta-GGA r²SCAN; or the GGA PBEsol. With less exact exchange a trapped carrier tends to spread further. The cell has 216 sites, on r²SCAN's lattice from our DFT code, with the Γ point alone, a cutoff of 405 eV and the PAW files B, Mg_pv and N. The starting structure and the spin came from an earlier search over sites, shapes and spins, in r²SCAN and HSE06 in our DFT code. HSE06 relaxed it at that spin, aiming at forces under 0.05 eV/Å. Each method was then made self-consistent at that one structure and spin, from HSE06's orbitals. The contact term includes VASP's perturbative term for the core's polarisation at B and N, which VASP finds with a GGA's potential in every method. It leaves out the frozen core's polarisation at Mg. The calculation is scalar-relativistic, with no spin–orbit coupling, and so has no g shift and no orbital term. It has no vibrations either. Nuclear spins, moments and abundances are from EasySpin's table, after Stone (IAEA INDC(NDS)-0658 and 0650).", "lab_check": "For nuclei other than transition-metal guests' own, the method passed its check against 73 measured couplings of 45 centres: HSE06's median error in a coupling's size was 7%, with 65 within 30%. DD-PBE0's was 7%, r²SCAN's 10% and PBEsol's 19%. HSE06's median error in 16 measured quadrupole couplings' sizes was 8%, and 58 of 71 centres had the point group of their source's model. Signs weren't checked, and many of the measured values were read from abstracts or from others' tables. Another 8 measured centres have no finished calculation.", "known_error": "In tests in HSE06 on a few centres, the largest coupling of the atom with the most spin changed by up to 7% in a cell twice as large (5 centres, in SiC, AlN, Si₃N₄ and HfO₂), by up to 3% with a higher cutoff and finer grids (9 centres), and by under 1% when relaxed further (10). In the first two of those tests, weaker couplings changed by up to 11% and 6%. All of those were at the Γ point. For five more centres in smaller cells of InGaZnO₄, In₂O₃ and ZnO, three of them at a mean-value point, the higher cutoff and finer grids changed none by over 4%. In narrower gaps the spin reaches further, and the errors are larger: for Se⁺ in Si, in PBEsol, 512 sites on a mesh changed the nearest Si's coupling by about 20%, and a weaker one by over a factor of two. Each PAW file was tested on a few small radicals or free ions, against all-electron X2C in PySCF in the same functional, with the coupling's operator by our own code. Each isotope below has VASP's error in a for the worst test with s-like spin, and for the worst with pure p or d spin, whose a comes from polarisation alone, where there was such a test. Those errors are percentages of the all-electron HSE06 value, and a positive one lies on the side away from zero. With p or d spin, much of r²SCAN's and PBEsol's difference from HSE06 in a is this error in the core's treatment, so b and the atoms' spins compare the functionals more fairly. The field gradients weren't tested in that way. Quadrupole couplings of B, Zn, Ga, Ge and In may be somewhat off. Searching 61 defects again, with three times the random moves, found a lower state at 7 of their 183 stable charges (4%).", "definitions": "Couplings are for H = S·A·I, with the state's whole spin S, and include the sign of the isotope's magnetic moment. The isotropic part a is the contact term. The axial part b is half of the dipolar principal value of largest size, so an axial tensor has a + 2b along its axis and a − b across it. At g = 2, 28.0 MHz splits a line by 1 mT. Vzz is the electric field gradient's principal value of largest size, and η is |Vxx − Vyy|/|Vzz|. In the methods other than HSE06, b and Vzz are from the principal values whose axes lie nearest to HSE06's. An atom's spin is the net spin, in electrons, of all the space that is nearer to it than to any other atom, so a vacancy's is shared among its neighbours. The parts by angular momentum are those within its PAW sphere, which misses much of a diffuse orbital and can take in some of a neighbour's. Places are in Å from the defect's middle. They and the axes are in the Cartesian frame of the primitive cell below. A small v is a vacancy.", "structure_in_HSE06": {"in_words": "One Mg lies 0.47 Å from a 4-fold site of B, with 3 N at 1.93 to 1.95 Å and 3 B at 2.26 to 2.28 Å. A 4-fold site of N is empty, 1.09 Å from the Mg.", "atoms_as_element_x_y_z_spin": ["Mg -0.31 0.33 0.31 0.08", "B -0.57 -1.35 -1.18 0.08", "B 1.18 -1.35 0.57 0.08", "B 1.29 0.68 -1.29 0.52", "N -1.58 1.58 -0.42 0.00", "N 0.42 1.58 1.59 0.00", "N -1.58 -0.44 1.58 0.00"]}, "spin_on_all_atoms_by_element": {"HSE06": {"B": 0.78, "Mg": 0.08, "N": 0.14}, "DD-PBE0": {"B": 0.78, "Mg": 0.08, "N": 0.14}, "r²SCAN": {"B": 0.79, "Mg": 0.08, "N": 0.13}, "PBEsol": {"B": 0.76, "Mg": 0.08, "N": 0.16}}, "isotopes": {"²⁵Mg": {"I": "5/2", "γ/2π_MHz/T": -2.608, "Q_barn": 0.199, "natural_abundance_percent": 10.0, "tests_on_radicals": {"with s-like spin": {"all_electron_a_in_HSE06_MHz": -177, "VASP's_error_percent": {"HSE06": 0, "r²SCAN": -6, "PBEsol": 0}}, "VASP's_error_in_b_in_HSE06_percent": 1}}, "¹¹B": {"I": "3/2", "γ/2π_MHz/T": 13.663, "Q_barn": 0.04059, "natural_abundance_percent": 80.1, "tests_on_radicals": {"with s-like spin": {"all_electron_a_in_HSE06_MHz": 375, "VASP's_error_percent": {"HSE06": 1, "r²SCAN": 2, "PBEsol": 4}}, "with pure p spin": {"all_electron_a_in_HSE06_MHz": -22.0, "VASP's_error_percent": {"HSE06": 99, "r²SCAN": -81, "PBEsol": 5}}, "VASP's_error_in_b_in_HSE06_percent": 2}}, "¹⁴N": {"I": "1", "γ/2π_MHz/T": 3.078, "Q_barn": 0.02044, "natural_abundance_percent": 99.632, "tests_on_radicals": {"with s-like spin": {"all_electron_a_in_HSE06_MHz": 127, "VASP's_error_percent": {"HSE06": 2, "r²SCAN": 13, "PBEsol": 5}}, "with pure p spin": {"all_electron_a_in_HSE06_MHz": 26.2, "VASP's_error_percent": {"HSE06": 6, "r²SCAN": 67, "PBEsol": 22}}, "VASP's_error_in_b_in_HSE06_percent": 3}}}, "about_the_shells": "No symmetry was imposed on the runs. The approximate point group has those of the crystal's operations that keep the nearby atoms within 0.07 Å (0.2 Å in a flexible network, if its bonds match), and the main spins and their couplings within 15%, in HSE06 or on a mesh if one was run. Spins and tensors are averaged over it, since the supercell and its k-point often have less symmetry than the defect. Where they split like nuclei by more than that, the group found is too low. A shell is the nuclei of one element that lie about as far from the defect's middle and whose principal values match within about 5% of the largest, by symmetry or by chance. Its values are their mean, and its place, neighbours and axis are those of one of them. Only the defect's own atoms, those with the most spin and the most strongly coupled are given, and none that lies nearly as close to the defect's image in the next cell. The values are for one frozen structure, whose spin can be gathered on fewer atoms than ESR finds. A real centre that hops or tunnels between like distortions shows their average, and one on another of the host's sites may differ.", "approximate_point_group": "Cs", "shells": [{"nucleus": "²⁵Mg", "count": 1, "role": "the defect's own", "place_Å": "-0.31 0.33 0.31", "from_the_nearest_atom_with_the_most_spin_Å": 2.28, "neighbours": "3 N at 1.93 to 1.95 Å", "spin_on_each_atom": {"HSE06": 0.083, "DD-PBE0": 0.083, "r²SCAN": 0.077, "PBEsol": 0.082}, "spin_in_its_sphere_in_HSE06": {"p": 0.016, "d": 0.015}, "isotropic_a_MHz": {"HSE06": 0.87, "DD-PBE0": 0.72, "r²SCAN": 1.17, "PBEsol": -1.5}, "axial_b_MHz": {"HSE06": -3.07, "DD-PBE0": -3.05, "r²SCAN": -3.07, "PBEsol": -2.82}, "principal_values_in_HSE06_MHz": [-5.27, 4.02, 3.87], "axis_of_b_in_HSE06": "0.57 0.58 -0.57", "quadrupole_coupling_eQVzz/h_MHz": {"HSE06": -12.5, "DD-PBE0": -12.3, "r²SCAN": -12.7, "PBEsol": -10.9}, "η_in_HSE06": 0.8}, {"nucleus": "¹¹B", "count": 1, "role": "the one with the most spin in HSE06", "place_Å": "1.29 0.68 -1.29", "neighbours": "3 N at 1.54 to 1.55 Å", "spin_on_each_atom": {"HSE06": 0.524, "DD-PBE0": 0.522, "r²SCAN": 0.538, "PBEsol": 0.482}, "spin_in_its_sphere_in_HSE06": {"s": 0.059, "p": 0.297}, "isotropic_a_MHz": {"HSE06": 249, "DD-PBE0": 247, "r²SCAN": 289, "PBEsol": 210}, "core's_part_of_a_in_HSE06_MHz": -51.1, "axial_b_MHz": {"HSE06": 39.2, "DD-PBE0": 39.2, "r²SCAN": 41.2, "PBEsol": 36.1}, "principal_values_in_HSE06_MHz": [327, 211, 209], "axis_of_b_in_HSE06": "0.60 0.53 -0.60", "quadrupole_coupling_eQVzz/h_MHz": {"HSE06": -1.02, "DD-PBE0": -1.02, "r²SCAN": -1.16, "PBEsol": -0.97}, "η_in_HSE06": 0.09}, {"nucleus": "¹¹B", "count": 2, "place_Å": "1.18 -1.35 0.57", "from_the_nearest_atom_with_the_most_spin_Å": 2.75, "neighbours": "3 N at 1.52 to 1.61 Å", "spin_on_each_atom": {"HSE06": 0.08, "DD-PBE0": 0.08, "r²SCAN": 0.08, "PBEsol": 0.086}, "spin_in_its_sphere_in_HSE06": {"s": 0.01, "p": 0.035}, "isotropic_a_MHz": {"HSE06": 47.3, "DD-PBE0": 47.4, "r²SCAN": 56.5, "PBEsol": 48.4}, "core's_part_of_a_in_HSE06_MHz": -5.66, "axial_b_MHz": {"HSE06": 5.84, "DD-PBE0": 5.86, "r²SCAN": 6.25, "PBEsol": 5.99}, "principal_values_in_HSE06_MHz": [59.0, 42.0, 41.0], "axis_of_b_in_HSE06": "0.73 -0.38 0.56", "quadrupole_coupling_eQVzz/h_MHz": {"HSE06": -0.74, "DD-PBE0": -0.74, "r²SCAN": -0.73, "PBEsol": -0.7}, "η_in_HSE06": 0.3}, {"nucleus": "¹¹B", "count": 2, "place_Å": "3.03 2.40 -1.21", "from_the_nearest_atom_with_the_most_spin_Å": 2.45, "neighbours": "4 N at 1.54 to 1.57 Å", "spin_on_each_atom": {"HSE06": 0.019, "DD-PBE0": 0.019, "r²SCAN": 0.02, "PBEsol": 0.02}, "spin_in_its_sphere_in_HSE06": {"s": 0.004, "p": 0.011}, "isotropic_a_MHz": {"HSE06": 19.7, "DD-PBE0": 19.7, "r²SCAN": 21.8, "PBEsol": 19.2}, "core's_part_of_a_in_HSE06_MHz": -1.57, "axial_b_MHz": {"HSE06": 2.04, "DD-PBE0": 2.05, "r²SCAN": 2.14, "PBEsol": 1.97}, "principal_values_in_HSE06_MHz": [23.8, 18.0, 17.4], "axis_of_b_in_HSE06": "-0.51 -0.54 0.67", "quadrupole_coupling_eQVzz/h_MHz": {"HSE06": -0.21, "DD-PBE0": -0.21, "r²SCAN": -0.21, "PBEsol": -0.2}, "η_in_HSE06": 0.52}, {"nucleus": "¹¹B", "count": 1, "place_Å": "3.02 0.58 -3.02", "from_the_nearest_atom_with_the_most_spin_Å": 2.46, "neighbours": "4 N at 1.56 Å", "spin_on_each_atom": {"HSE06": 0.012, "DD-PBE0": 0.013, "r²SCAN": 0.013, "PBEsol": 0.013}, "spin_in_its_sphere_in_HSE06": {"s": 0.003, "p": 0.007}, "isotropic_a_MHz": {"HSE06": 13.3, "DD-PBE0": 13.3, "r²SCAN": 14.8, "PBEsol": 13.1}, "core's_part_of_a_in_HSE06_MHz": -0.91, "axial_b_MHz": {"HSE06": 1.3, "DD-PBE0": 1.31, "r²SCAN": 1.34, "PBEsol": 1.26}, "principal_values_in_HSE06_MHz": [15.9, 12.4, 11.6], "axis_of_b_in_HSE06": "0.58 0.57 -0.58", "quadrupole_coupling_eQVzz/h_MHz": {"HSE06": -0.09, "DD-PBE0": -0.09, "r²SCAN": -0.1, "PBEsol": -0.1}}, {"nucleus": "¹⁴N", "count": 2, "place_Å": "-1.51 -2.18 -0.29", "from_the_nearest_atom_with_the_most_spin_Å": 4.12, "neighbours": "4 B at 1.54 to 1.59 Å", "spin_on_each_atom": {"HSE06": 0.019, "DD-PBE0": 0.019, "r²SCAN": 0.019, "PBEsol": 0.02}, "spin_in_its_sphere_in_HSE06": {"s": 0.003, "p": 0.01}, "isotropic_a_MHz": {"HSE06": 8.05, "DD-PBE0": 8.01, "r²SCAN": 9.08, "PBEsol": 8.01}, "core's_part_of_a_in_HSE06_MHz": -0.71, "axial_b_MHz": {"HSE06": 1.04, "DD-PBE0": 1.04, "r²SCAN": 1.05, "PBEsol": 1.06}, "principal_values_in_HSE06_MHz": [10.1, 7.04, 6.99], "axis_of_b_in_HSE06": "0.73 0.64 -0.23", "quadrupole_coupling_eQVzz/h_MHz": {"HSE06": -0.19, "DD-PBE0": -0.2, "r²SCAN": -0.2, "PBEsol": -0.2}, "η_in_HSE06": 0.85}, {"nucleus": "¹⁴N", "count": 2, "place_Å": "2.14 1.52 -0.31", "from_the_nearest_atom_with_the_most_spin_Å": 1.54, "neighbours": "4 B at 1.54 to 1.58 Å", "spin_on_each_atom": {"HSE06": 0.029, "DD-PBE0": 0.029, "r²SCAN": 0.027, "PBEsol": 0.031}, "spin_in_its_sphere_in_HSE06": {"s": 0.002, "p": 0.01}, "isotropic_a_MHz": {"HSE06": 6.54, "DD-PBE0": 6.44, "r²SCAN": 8.12, "PBEsol": 5.08}, "core's_part_of_a_in_HSE06_MHz": -0.82, "axial_b_MHz": {"HSE06": 1.77, "DD-PBE0": 1.76, "r²SCAN": 1.83, "PBEsol": 1.74}, "principal_values_in_HSE06_MHz": [10.1, 4.84, 4.72], "axis_of_b_in_HSE06": "0.74 0.64 -0.22", "quadrupole_coupling_eQVzz/h_MHz": {"HSE06": 0.19, "DD-PBE0": 0.19, "r²SCAN": 0.19, "PBEsol": 0.17}, "η_in_HSE06": 0.51}, {"nucleus": "¹⁴N", "count": 2, "place_Å": "0.31 3.29 -3.93", "from_the_nearest_atom_with_the_most_spin_Å": 3.85, "neighbours": "4 B at 1.55 to 1.57 Å", "spin_on_each_atom": {"HSE06": 0.006, "DD-PBE0": 0.006, "r²SCAN": 0.006, "PBEsol": 0.006}, "spin_in_its_sphere_in_HSE06": {"s": 0.001, "p": 0.004}, "isotropic_a_MHz": {"HSE06": 2.95, "DD-PBE0": 2.95, "r²SCAN": 3.36, "PBEsol": 3.57}, "core's_part_of_a_in_HSE06_MHz": -0.24, "axial_b_MHz": {"HSE06": 0.36, "DD-PBE0": 0.36, "r²SCAN": 0.38, "PBEsol": 0.37}, "principal_values_in_HSE06_MHz": [3.68, 2.6, 2.57], "axis_of_b_in_HSE06": "-0.22 0.70 -0.68", "quadrupole_coupling_eQVzz/h_MHz": {"HSE06": -0.12, "DD-PBE0": -0.12, "r²SCAN": -0.12, "PBEsol": -0.12}, "η_in_HSE06": 0.39}], "agreement_between_methods": {"about": "Each is against HSE06. The overlap is 1 − Σ|s − s′|/Σ(|s| + |s′|) over all atoms, and is 1 where their spins are the same. The counts and the mean are over the shells above that have a principal value of 5 MHz or more in HSE06, and the mean is of the changes' sizes, in the principal value whose axis lies nearest to that of HSE06's largest. DD-PBE0 has nearly HSE06's share of exact exchange in this host, so their agreement is little test.", "DD-PBE0": {"overlap_of_the_atoms'_spins": 1.0, "shells_with_the_same_sign_of_a": "7 of 7", "same_strongest_shell": true, "mean_change_in_the_largest_principal_value_percent": 1}, "r²SCAN": {"overlap_of_the_atoms'_spins": 0.98, "shells_with_the_same_sign_of_a": "7 of 7", "same_strongest_shell": true, "mean_change_in_the_largest_principal_value_percent": 12}, "PBEsol": {"overlap_of_the_atoms'_spins": 0.96, "shells_with_the_same_sign_of_a": "6 of 7", "same_strongest_shell": true, "mean_change_in_the_largest_principal_value_percent": 10}}, "host_crystal": {"space_group": "F-43m", "primitive_cell_Å": ["1.8049 -1.8049 0.0000", "-1.8049 0.0000 -1.8049", "1.8049 1.8049 0.0000"], "supercell_matrix": [[-3, 0, 3], [-3, 0, -3], [-3, -6, -3]], "nearest_image_Å": 10.8}, "run_times": ["a rough start in PBEsol or PBEsol+U, an HSE06 relaxation, and the couplings in HSE06 and then in the three other methods, in VASP (215 atoms): 3,292 s on 16 vCPUs (AMD EPYC)."]}